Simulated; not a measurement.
{"formula": "LiCuNpO4", "space_group": "Imma", "property": "Bader charges", "method": {"name": "r²SCAN+U (U = 1 eV on Np), with Bader's analysis of the density", "program": "our DFT code", "known_error": "In our tests on over 100 crystals, our DFT code's and VASP's mean charges of an element differed by 0.01 e in the median, and by about 0.3 e at most, in perchlorates, where our DFT code's match a calculation with all the electrons."}, "notes": ["Sites are numbered by element in the order of the structure's list, and are given only where an element's atoms differ by 0.05 e or more.", "A Bader charge is not an oxidation state: in a salt it's usually smaller, and in an alloy it also counts how the atoms share the space.", "Our own script averages the atoms' charges, and gives any maximum of the density on a bond between two like atoms of a non-metal or metalloid to those atoms.", "Electrons between the atoms, as in an electride, count as an atom's unless the density has a maximum there.", "The values leave out spin–orbit coupling.", "The remaining notes are on the crystal's structure and ground state.", "r²SCAN binds monovalent Cu in oxides too weakly against divalent Cu and the metal, by about 0.1 eV for each Cu atom in our test against measurement. So it makes Cu₂O unstable against CuO and Cu, though the real one is stable.", "The ground state's moments on neptunium are the spins alone, without the orbital moments that spin–orbit coupling brings. The real moments on neptunium, and their order, may be quite different, or they may vanish.", "r²SCAN+U can choose the wrong magnetic order, or give one to a crystal that really has none."], "caution": "The crystal's structure or ground state is in some doubt; see the notes after the results.", "values": {"mean_charges_e": {"Li": 0.91, "Cu": 0.77, "Np": 2.76, "O": -1.11}, "charges_of_unlike_sites_e": {"O1": -1.02, "O2": -1.2}, "mean_basin_volumes_Å3": {"Li": 3.3, "Cu": 12.2, "Np": 14.8, "O": 14.7}}, "structure": {"cell": {"a": 6.174, "b": 7.25, "c": 7.982}, "sites": [["Li", "4e", 0, 0.25, 0.6114], ["Cu", "4c", 0.25, 0.25, 0.25], ["Np", "4a", 0, 0, 0], ["O", "8h", 0, 0.0377, 0.7714], ["O", "8i", 0.2212, 0.25, 0.0196]], "relaxed_in": "r²SCAN+U (U = 1 eV on Np)", "starting_structure": "a calculated one from the Alexandria database"}, "ground_state": {"method": "r²SCAN+U", "program": "our DFT code", "energy_above_hull_meV_per_atom": 145, "magnetic_order": "ferromagnetic", "kind_of_order_is_decided_in_this_method": false}, "notes_on_the_results": {"notes": ["The remaining notes are on the crystal's structure and ground state.", "The magnetic order is undecided, since the lowest states are too close to rank with confidence.", "The crystal comes out as a metal with its U, which suits insulators: a U favours moments, and an order of charges or orbitals that would open a gap can be missed.", "Spin–orbit coupling takes the ground state's density of states at the Fermi level from 0.04 to 0.14 per eV per atom."]}, "run_times": {"this_property": ["Our DFT code, r²SCAN+U single point with Bader charges (14 atoms, 8×8×8 k-mesh, spin-polarised): 45 s on 16 vCPUs (Intel Xeon)."]}}